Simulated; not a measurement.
{"formula": "Cs3Sn2(SO4)2Cl3", "space_group": "C2/m", "property": "Mössbauer parameters", "of": {"nucleus": "119Sn"}, "method": {"name": "r²SCAN", "program": "dft", "known_error": "In our tests its isomer shifts missed 27 measured ones by 0.12 mm/s on average, and its splittings were typically a quarter off, and too large for tin(II)."}, "notes": ["The parameters are for atoms at rest. Velocities are for the γ ray of 23.87 keV. The splitting has the sign of eQVzz, for the excited level's tabulated quadrupole moment Q of −132 mb (Stone, IAEA, INDC(NDS)-0833, 2021).", "The isomer shift is against CaSnO₃ or SnO₂, from the density at the nucleus by a straight line that is fitted to the measured shifts of 27 sites. How well it ranks similar crystals hasn't been tested.", "Spin–orbit coupling is left out, which can move the gradients at and beside Sn. In our tests it moved some heavy elements' by next to nothing, and Bi's in Bi₂Se₃ by over half.", "The remaining notes are on the crystal's structure and ground state.", "The gap in r²SCAN is typically 20 to 30% too narrow, by our tests."], "structure": {"cell": {"a": 22.462, "b": 5.24, "c": 7.326, "beta": 97}, "sites": [["Cs", "2a", 0, 0, 0], ["Cs", "4i", 0.2043, 0, 0.2422], ["Sn", "4i", 0.4171, 0, 0.4105], ["S", "4i", 0.1674, 0, 0.7339], ["Cl", "2c", 0, 0, 0.5], ["Cl", "4i", 0.4109, 0, 0.7512], ["O", "4i", 0.1219, 0, 0.8599], ["O", "4i", 0.2287, 0, 0.8274], ["O", "8j", 0.16, 0.2305, 0.6091]], "relaxed_in": "r²SCAN", "starting_structure": "a calculated one from the Open Quantum Materials Database"}, "values": {"sites": {"Sn": {"isomer_shift_mm_per_s": 3.54, "quadrupole_splitting_mm_per_s": 1.54, "Vzz_1e21_V_per_m2": -18.5, "asymmetry": 0.17, "Vzz_axis": "at 58° to its shortest bond (to O)"}}}, "ground_state": {"method": "r²SCAN", "program": "dft", "energy_above_hull_meV_per_atom": 46, "magnetic_order": "none"}, "notes_on_the_results": {"notes": ["By Löwdin's projections, Sn's valence shell holds 1.79 s and 1.32 p electrons, of which the p orbital along the axis of Vzz holds 0.58 electrons, and the two across it 0.37 each on average. These counts move charge from anions to cations, so they compare only between sites with like neighbours, and to about 0.03 electron. In our tests such counts followed large changes of a gradient, but not always those of about 10%. In a few test crystals an s electron was worth about +3.6 mm/s of shift, and a p electron −0.4."]}, "run_times": {"this_property": ["r²SCAN single point with electric field gradients (18 atoms, 135 k-points): 26 s on 16 vCPUs (Intel Xeon).", "r²SCAN single point (18 atoms, 135 k-points): 26 s on 16 vCPUs (Intel Xeon).", "Together these used 14 vCPU-minutes."]}}